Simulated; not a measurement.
{"formula": "LaCu2In", "space_group": "Pmma", "property": "plasma frequency and Fermi velocity", "method": {"name": "r²SCAN", "program": "The DFT code and BoltzTraP2 26.3.1", "known_error": "In our tests on 28 metals, its plasma frequencies missed the measured ones by 13% in the median and were mostly too high, most of all in the magnets Fe and FeSn, at 1.7 and 2.6 times the measured."}, "notes": ["BoltzTraP2 interpolated the bands from 3808 irreducible k-points. The sums over the Fermi surface are at 300 K, without spin–orbit coupling. The plasma frequency is Drude's, unscreened. All electrons are taken to have one mean free path λ, which isn't calculated. Correlations that make electrons heavier are left out.", "These are the figures of the magnetic order that is given, and can change much with that order."], "caution": "The crystal's structure or ground state is in some doubt; see the notes after the results.", "values": {"plasma_frequency_eV": 3.49, "rms_fermi_velocity_1e5_m_per_s": 3.6, "resistivity_times_mean_free_path_1e-16_ohm_m2": 15.9, "lowest_plasma_frequency_eV": 3.06, "highest_plasma_frequency_eV": 4.08, "resistivity_times_mean_free_path_along_best_axis_1e-16_ohm_m2": 12.2, "resistivity_times_mean_free_path_along_worst_axis_1e-16_ohm_m2": 19.9, "spin_polarisation_of_current_percent": 4}, "structure": {"cell": {"a": 5.265, "b": 4.273, "c": 7.354}, "sites": [["La", "2e", 0.25, 0, 0.2998], ["Cu", "2b", 0, 0.5, 0], ["Cu", "2e", 0.25, 0, 0.9078], ["In", "2f", 0.25, 0.5, 0.6743]], "relaxed_in": "r²SCAN", "starting_structure": "a calculated one from the Alexandria database"}, "ground_state": {"method": "r²SCAN", "program": "dft", "energy_above_hull_meV_per_atom": 35, "magnetic_order": "ferromagnetic", "kind_of_order_is_decided_in_this_method": false}, "notes_on_the_results": {"notes": ["The plasma frequency is 4.08 eV along b, 3.25 along a and 3.06 along c, with a root mean square of 3.49.", "The resistivity times λ is 12.2 × 10⁻¹⁶ Ω m² along b, 17.8 along a and 19.9 along c, with a harmonic mean of 15.9.", "The mean plasma frequency is 2.51 eV for the majority spin and 2.42 eV for the minority spin, which add in squares. In these sums the two spins have 0.37 and 0.38 states per eV and atom, with root-mean-square velocities of 3.70 and 3.50 × 10⁵ m/s. With one relaxation time, the current's spin polarisation is 4%, in favour of the majority spin.", "The remaining notes are on the crystal's structure and ground state.", "Learned potentials relaxed some other structures of this formula and put them higher, and DFT didn't calculate them, so one may still be lower.", "DFT often gives a metal weak moments that the real one lacks, so this one's may not be real."]}, "run_times": {"this_property": ["r²SCAN single point with band energies, 16 runs (8 atoms, 540 k-points, spin-polarised): from 28 s (bands at 210 k-points) to 67 s (bands at 635 k-points) on 16 vCPUs, summing to 13 min.", "BoltzTraP2, band interpolation and Boltzmann transport, 4 runs (8 atoms, 14 bands): from 4 s (90 irreducible k-points) to 13 s (1,434 irreducible k-points) on 4 vCPUs (AMD EPYC), summing to 28 s.", "BoltzTraP2, band interpolation and Boltzmann transport (8 atoms, 14 bands, 3,808 irreducible k-points): 58 s on 32 vCPUs (AMD EPYC).", "Together these used 3.9 vCPU-hours."]}}